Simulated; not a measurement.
{"formula": "NbNi2Te3", "space_group": "P2_1/m", "property": "plasma frequency and Fermi velocity", "method": {"name": "r²SCAN+rVV10", "program": "The DFT code and BoltzTraP2 26.3.1", "known_error": "In our tests on 28 metals, its plasma frequencies missed the measured ones by 13% in the median and were mostly too high, most of all in the magnets Fe and FeSn, at 1.7 and 2.6 times the measured."}, "notes": ["BoltzTraP2 interpolated the bands from 1534 irreducible k-points. The sums over the Fermi surface are at 300 K, without spin–orbit coupling. The plasma frequency is Drude's, unscreened. All electrons are taken to have one mean free path λ, which isn't calculated. Correlations that make electrons heavier are left out."], "structure": {"cell": {"a": 7.544, "b": 3.727, "c": 10.238, "beta": 108.09}, "sites": [["Ni", "2e", 0.0411, 0.25, 0.4327], ["Ni", "2e", 0.5938, 0.25, 0.0901], ["Nb", "2e", 0.2097, 0.25, 0.6999], ["Te", "2e", 0.5796, 0.25, 0.8391], ["Te", "2e", 0.7234, 0.25, 0.4981], ["Te", "2e", 0.949, 0.25, 0.1686]], "relaxed_in": "r²SCAN+rVV10", "starting_structure": "a calculated one, made by putting other elements into a structure from the Materials Project or the Crystallography Open Database and relaxing it with the learned potential PET-OMat"}, "values": {"plasma_frequency_eV": 1.86, "rms_fermi_velocity_1e5_m_per_s": 2.78, "resistivity_times_mean_free_path_1e-16_ohm_m2": 43.0, "lowest_plasma_frequency_eV": 0.88, "highest_plasma_frequency_eV": 2.78, "resistivity_times_mean_free_path_along_best_axis_1e-16_ohm_m2": 20.4, "resistivity_times_mean_free_path_along_worst_axis_1e-16_ohm_m2": 155}, "ground_state": {"method": "r²SCAN+rVV10", "program": "dft", "energy_above_hull_meV_per_atom": 0, "magnetic_order": "none"}, "notes_on_the_results": {"notes": ["The plasma frequency is 2.78 eV along b, 1.37 at 18° from [101] and 0.88 along [10−1], with a root mean square of 1.86. On their own k-mesh, these sums have 0.39 states per eV and atom at the Fermi level.", "The resistivity times λ is 20.4 × 10⁻¹⁶ Ω m² along b, 69.5 at 16° from [101] and 155 at 2° from [10−1], with a harmonic mean of 43.0."]}, "run_times": {"this_property": ["r²SCAN+rVV10 single point with band energies, 8 runs (12 atoms, 168 k-points): from 12 s (bands at 84 k-points) to 44 s (bands at 767 k-points) on 16 vCPUs (AMD EPYC), summing to 4.0 min.", "BoltzTraP2, band interpolation and Boltzmann transport, 4 runs (12 atoms, 6 bands): from 3 s (84 irreducible k-points) to 12 s (1,534 irreducible k-points) on 4 vCPUs (AMD EPYC), summing to 21 s.", "Together these used 66 vCPU-minutes."]}}